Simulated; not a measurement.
{"formula": "IrAsP", "space_group": "P2_1/c", "property": "spin–orbit splittings at the band edges", "method": {"name": "r²SCAN with spin–orbit coupling", "program": "dft", "known_error": "In our tests on 11 semiconductors with no atom heavier than tellurium, r²SCAN's split-off energies were typically 5% under the measured ones (in Carrier and Wei, arXiv:cond-mat/0403409), while its gaps are usually too narrow, and its spin splittings have had only one test against measurement (Sakano et al., arXiv:1205.3005)."}, "notes": ["The bands, and so the gap, were made self-consistent with spin–orbit coupling, with no atom moved.", "The crystal has an inversion, which with time reversal keeps every level twofold, so no band's spins are split.", "Coordinates of k are in the reciprocal axes of the conventional cell."], "values": {"r²SCAN_gap_without_the_coupling_eV": 0.93, "r²SCAN_gap_with_the_coupling_eV": 0.91, "valence_top_at": "near k = (0.41, 0.5, −0.55)", "conduction_bottom_at": "Γ", "valence_spin_splitting_meV": 0, "valence_spin_splitting_coefficient_α_eV_Å": 0, "conduction_spin_splitting_meV": 0, "conduction_spin_splitting_coefficient_α_eV_Å": 0}, "structure": {"cell": {"a": 5.946, "b": 5.946, "c": 6.011, "beta": 111.64}, "sites": [["Ir", "4e", 0.2178, 0.0091, 0.2059], ["As", "4e", 0.3425, 0.6208, 0.1338], ["P", "4e", 0.1586, 0.1286, 0.8184]], "relaxed_in": "r²SCAN", "starting_structure": "a calculated one, made by putting other elements into a structure from the Materials Project or the Crystallography Open Database and relaxing it with the learned potential PET-OMat"}, "ground_state": {"method": "r²SCAN", "program": "dft", "energy_above_hull_meV_per_atom": 0, "magnetic_order": "none"}, "notes_on_the_results": {"notes": ["Without the coupling, neither edge is a threefold level that lies clear of the other bands, so no split-off energy is given.", "The remaining notes are on the crystal's structure and ground state.", "At its size, the gap in r²SCAN is typically 20 to 40% too narrow, by our tests, and can be under half the real one."]}, "run_times": {"this_property": ["r²SCAN+SOC single point with band energies (12 atoms, 72 k-points, with a search for the band edges over many further k-points): 17 s on 16 vCPUs (AMD EPYC)."]}}